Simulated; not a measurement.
{"formula": "BaS", "space_group": "Fm-3m", "property": "the elastic constants, and the bulk, shear and Young's moduli", "method": {"name": "small strains, starting from the crystal as relaxed in optB88-vdW", "program": "VASP 6.6.1", "run_in": "optB88-vdW", "as_run": ["VASP strained the relaxed crystal, in optB88-vdW."], "in_general": "The cell is strained slightly along each independent direction, its atoms are relaxed, and the elastic constants are read from the stresses, in the ground state's own method and magnetic order. The moduli are Hill's means for a dense polycrystal at 0 K. They say how a perfect crystal gives at first, and nothing of when it yields or breaks. Our DFT code, VASP or ABINIT gives the forces and stresses, and our own scripts fit the constants to them. Outside our DFT code they also relax the atoms, and they correct VASP's stress for its cutoff."}, "notes": ["VASP strained the relaxed crystal, in optB88-vdW."], "structure": {"cell": {"a": 6.392}, "sites": [["Ba", "4a", 0, 0, 0], ["S", "4b", 0.5, 0.5, 0.5]], "relaxed_in": "optB88-vdW", "starting_structure": "a measured one from the Crystallography Open Database"}, "values": {"bulk_modulus_in_GPa": 46, "shear_modulus_in_GPa": 26, "Young's_modulus_in_GPa": 65}, "notes_on_the_results": {"notes": ["Elastic constants in GPa (atoms relaxed under strains of about 1%): C₁₁ = 104, C₁₂ = 16.7, C₄₄ = 17.9.", "A polycrystal, by Hill's mean: bulk modulus 45.7 GPa, shear modulus 25.8 GPa, Young's modulus 65.1 GPa, Poisson's ratio 0.26."]}, "run_times": {"this_calculation": ["The learned potential PET-OMat, finite-difference Hessian to precondition DFT's relaxation, 2 runs (2 atoms): 1 s each on 4 vCPUs (AMD EPYC).", "VASP, optB88-vdW relaxation in a fixed cell for the elastic constants, 2 runs (2 atoms, 7×7×7 k-mesh, 1 step): 24 to 26 s each on 16 vCPUs (AMD EPYC).", "Together these used 13 vCPU-minutes."]}}